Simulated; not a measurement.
{"reaction": "[GeF₂(OH)₃]⁻ + HF ⇌ [GeF₃(OH)₂]⁻ + H₂O", "what": "Exchange of hydroxide, oxide or water for HF, to give Ge(IV) with 3 × fluoride, at a net charge of −1", "ligand": {"name": "fluoride", "as_a_neutral_molecule": "HF", "SMILES_without_its_movable_protons,_and_with_its_donors_numbered": "[F-:1]"}, "about": "An equilibrium in water at 25 °C and infinite dilution, of the sort that decides what wet etches, cleans and polishes dissolve and keep in solution. A complex here has one central atom, and is given in its lowest form found, with whatever number of bound waters that has. Ions and ligands are crossed to fill series, so many of these species would really precipitate, polymerise or react further, or form too slowly to be seen, and none of that is considered.", "series": ["Exchange of hydroxide, oxide or water for HF, to give M(IV) with 3 × fluoride, at a net charge of −1", "Exchange of hydroxide, oxide or water for L, with a charge of 0, to give Ge(IV) with 3 × L, at a net charge of −1", "Exchange of hydroxide, oxide or water for HF, to give Ge(IV) with n × fluoride, at a net charge of −1", "Exchange of hydroxide, oxide or water for HF, to give Ge(IV) with 3 × fluoride, at a net charge of q"], "method": {"solvent": "There are two models of the water, both inside a continuum. The fuller one gives each solute 12 explicit outer waters, beyond any that are bound to its centre. The other has no outer waters. The continuum has no hydrogen bonds, and hydrates small or highly charged ions too weakly, so without outer waters a reaction that neutralises charge is often too favourable by many powers of ten.", "structures": "The learned potential OrbMol-v2, with a cheap continuum and corrections from DFT, searched the number of bound waters, the donors, the protons' places, the shape and the conformation. The lowest forms were then relaxed in B3LYP-D4 by PySCF, in C-PCM water with SMD's radii, with def2-SVP on H to F, def2-TZVP on heavier atoms (less the main groups' f functions), and diffuse functions on N, chalcogens and halogens. They were ranked by their free energy in ωB97M-V, the main method, less 8 kJ/mol for each bound water, which is our estimate of its gain from outer waters. The lowest was given outer waters, as were any close second and any likely form with one or two more bound waters, which may last only among outer ones. The lowest of those was then taken, by that method and the potential's vibrations, or by DFT's own where those were in doubt. It's used in every method. The model with no outer waters uses the form from which that cluster was begun, which needn't be its own lowest. Except under its clusters, a species is described below as it is with no outer waters.", "outer_waters": "The learned potential searched about 250 arrangements of the outer waters on that form, and B3LYP-D4 relaxed the whole of the likeliest cluster in which the solute keeps its protons and ligands. Its vibrations are from one-sided differences of DFT's forces, less the potential's estimate of their anharmonic error. A solute X has the chemical potential of X(H₂O)₁₂, less that of (H₂O)₁₂ at a twelfth of the liquid's concentration. One minimum so stands for the liquid's many arrangements. Bound waters may come off as it relaxes, which leaves more than 12 outer ones, and those further ones are subtracted at water's own chemical potential. The solute's conformation isn't searched again among the waters, so it may keep an inner hydrogen bond that they would really open. A free ligand, or an ion with only water's ligands, usually has the mean of two or three independent searches. Any CCSD(T) value with outer waters is ωB97M-V's, plus what CCSD(T) changes in the reaction without them, in which each proton is for this counted as H₃O⁺ less H₂O. There is none if a species has another form among the waters.", "free_energies": "All methods share the terms for nuclear motion: a rigid rotor with B3LYP-D4's unscaled harmonic vibrations, from differences of its forces, with Grimme's free-rotor entropy for modes under about 100 cm⁻¹. Small imaginary wavenumbers, which waters' nearly free turns often give, count as real. The terms include the spin's multiplicity and the symmetry number, which for a complex and its clusters is that of its donors on the nearest ideal polyhedron, halved if it's chiral and its ligand isn't. A linear complex has the whole molecule's, if that is larger. Other forms, conformers and orbital degeneracy aren't counted. Solutes are at 1 mol/L, and water is the pure liquid.", "energies": "Final energies are single points by PySCF, in the def2-TZVPD basis with density fitting, in SMD's continuum of water at 25 °C, with SMD18's radii for Br and I and at least 2 Å for each metal. Elements past Kr have def2's scalar-relativistic core potentials, and there is no other relativity, no spin–orbit coupling and no counterpoise correction. The second continuum is C-PCM, with 1.2 times the van der Waals radii (1.32 Å for H, and at least 2.4 Å for metals) and no surface tensions. The values in a vacuum are on the same structures. There most ions with two or more negative charges don't bind their last electrons, which only the basis holds in. CCSD(T) is a composite estimate of its basis limit in a vacuum, with ωB97M-V's solvation energy added: Hartree–Fock in quadruple zeta, MP2's correlation extrapolated from triple and quadruple zeta (both by PySCF), and Psi4's DLPNO-CCSD(T) less its local MP2 in triple zeta, with its normal cut-offs, but for a tight one on pairs and looser ones on triples. The bases are jun-cc-pV(n+d)Z for H, B to F and Al to Cl, cc-pwCVnZ for the d block, and aug-cc-pwCVnZ less its highest diffuse shell for the heavier p block, with core potentials from Cu on. The d block's outer cores and the heavier p block's d shells are correlated, and other cores are frozen. On 14 small reactions of ours, the local approximation was 0.014 eV (0.6% of their mean size) from canonical CCSD(T) on average, and at most 0.04 eV (3%), and bound every complex a little too weakly.", "water": "With outer waters, a water molecule's chemical potential is the step from (H₂O)₁₂ to (H₂O)₁₃, by the means of about 16 searches of each. Without them, it's that of one molecule in the continuum, at 55.34 mol/L.", "properties": "Charges, spins and Wiberg's bond orders are of ωB97M-V's orbitals in SMD, in intrinsic atomic orbitals that are built on the free atoms' Hartree–Fock orbitals. The frontier levels are that calculation's too, where the lowest empty one is often a diffuse state, and the dipole is about the centre of mass.", "tests": "Of 464 species that were searched again with twice the starts, 13 came out over 14 kJ/mol lower with outer waters, which is 2.5 powers of ten in a constant, and 13 as much higher. The largest fall was 25 kJ/mol. Of 925 searches of outer waters on ions that had several, 1 ended over 25 kJ/mol above their middle one, or the lower of two. Such a stray is left out, but wouldn't be noticed in a complex with a ligand, which nearly always has only one. In 189 reactions with no outer waters, ωB97M-V/def2-QZVPPD was 2.9 kJ/mol from the main method on average (4.2% of their free energies' mean size). In 189 reactions with no outer waters, ωB97M-V by Psi4 was 0.9 kJ/mol from the main method on average (1.3% of their free energies' mean size).", "runs": "The runs below include those on rival forms, whose warnings needn't apply to the forms that are used."}, "results": [{"model": "with 12 outer waters", "equation": "[GeF₂(OH)₃]⁻ + HF ⇌ [GeF₃(OH)₂]⁻ + H₂O", "known_error": "We found too few measured constants of this sort to check it. As a rough guide, this is the check of our binding constants. Against 553 binding constants that were measured, or follow from measured constants, ωB97M-V's values with 12 outer waters were 2.5 powers of ten off on average (50% of their mean size), with a mean error of +1.8.", "scatter": "Independent searches of one solute's outer waters scatter by about 6 kJ/mol, which here is a standard deviation of about 1.5 in the value.", "log₁₀ K of exchange": {"ωB97M-V": 3.0, "PBE0-D3(BJ)": 2.5, "r²SCAN-D4": 2.5, "CCSD(T)": 2.3}, "agreement": "The 4 methods agree in sign, and span 0.7, or 23% of ωB97M-V's value. They share the structures and the model of the water, whose errors aren't in that spread."}, {"model": "with no outer waters", "equation": "[GeF₂(OH)₃]⁻ + HF ⇌ [GeF₃(OH)₂]⁻ + H₂O", "known_error": "We found too few measured constants of this sort to check it. As a rough guide, this is the check of our binding constants. Against 553 binding constants that were measured, or follow from measured constants, ωB97M-V's values with no outer waters were 9.3 powers of ten off on average (185% of their mean size), with a mean error of +9.3.", "log₁₀ K of exchange": {"ωB97M-V": 5.6, "PBE0-D3(BJ)": 5.5, "r²SCAN-D4": 6.0, "LC-ωPBE-D3(BJ)": 5.7, "CCSD(T)": 4.9}, "agreement": "The 5 methods agree in sign, and span 1.1, or 20% of ωB97M-V's value. They share the structures and the model of the water, whose errors aren't in that spread.", "in_another_continuum": {"ωB97M-V in C-PCM": 5.6}}], "free_energy's_parts_kJ_per_mol": {"ωB97M-V energy in a vacuum": -43.0, "ωB97M-V SMD solvation": 4.7, "B3LYP-D4 nuclear motion, with spin and symmetry": 6.4, "total with no outer waters": -31.9, "ωB97M-V change to the model with outer waters": 15.1, "total with 12 outer waters": -16.8}, "species": [{"species": "[GeF₂(OH)₃]⁻", "spin": "singlet", "coordination_number": 5, "shape": "trigonal bipyramidal", "opposite_each_other": ["F and F"], "bonds_to_the_centre": [{"donor": "F", "B3LYP-D4_lengths_Å": [1.838, 1.884], "ωB97M-V_bond_orders": [0.49, 0.46]}, {"donor": "OH", "B3LYP-D4_lengths_Å": [1.803, 1.803, 1.803], "ωB97M-V_bond_orders": [0.72, 0.72, 0.72]}], "ωB97M-V_charges_e": {"Ge": 1.8, "F, on average": -0.66, "OH, on average": -0.49}, "most_positive_proton": {"on": "O", "ωB97M-V_charge_e": 0.404, "B3LYP-D4_bond_length_Å": 0.97}, "ωB97M-V_levels_eV": {"highest filled": -11.155, "lowest empty": 0.703}, "ωB97M-V_dipole_D": 5.33, "ωB97M-V_SMD_solvation_energy_kJ_per_mol": -270.7, "CCSD_T1_diagnostic": 0.0134, "B3LYP-D4_zero_point_energy_kJ_per_mol": 118.9, "symmetry_number": 6, "searched": {"relaxations by the learned potential": 264, "constitutions ranked by DFT": 7, "forms that DFT began to relax": 4}, "its_clusters_with_outer_waters": [{"hydrogen_bonds_given_to_the_outer_waters": 2, "hydrogen_bonds_taken_from_them": 5, "ωB97M-V_charge_on_them_e": -0.18, "B3LYP-D4_bonds_to_the_centre_Å": {"F": [1.855, 1.896], "OH": [1.79, 1.794, 1.802]}, "ωB97M-V_chemical_potential_less_that_with_no_outer_waters_kJ_per_mol": 12.6}]}, {"species": "HF", "spin": "singlet", "most_positive_proton": {"on": "F", "ωB97M-V_charge_e": 0.511, "B3LYP-D4_bond_length_Å": 0.936}, "ωB97M-V_most_negative_donor's_charge_e": -0.51, "ωB97M-V_levels_eV": {"highest filled": -14.327, "lowest empty": 2.126}, "ωB97M-V_dipole_D": 2.17, "ωB97M-V_SMD_solvation_energy_kJ_per_mol": -17.9, "CCSD_T1_diagnostic": 0.01, "B3LYP-D4_zero_point_energy_kJ_per_mol": 23.4, "symmetry_number": 1, "searched": {"relaxations by the learned potential": 88, "constitutions ranked by DFT": 1, "forms that DFT began to relax": 1}, "its_clusters_with_outer_waters": [{"hydrogen_bonds_given_to_the_outer_waters": 1, "hydrogen_bonds_taken_from_them": 2, "ωB97M-V_charge_on_them_e": 0.17, "ωB97M-V_chemical_potential_less_that_with_no_outer_waters_kJ_per_mol": -12.1}, {"hydrogen_bonds_given_to_the_outer_waters": 1, "hydrogen_bonds_taken_from_them": 1, "ωB97M-V_charge_on_them_e": 0.16, "ωB97M-V_chemical_potential_less_that_with_no_outer_waters_kJ_per_mol": -9.1}, {"hydrogen_bonds_given_to_the_outer_waters": 1, "hydrogen_bonds_taken_from_them": 2, "ωB97M-V_charge_on_them_e": 0.17, "ωB97M-V_chemical_potential_less_that_with_no_outer_waters_kJ_per_mol": -8.6}]}, {"species": "[GeF₃(OH)₂]⁻", "spin": "singlet", "coordination_number": 5, "shape": "trigonal bipyramidal", "opposite_each_other": ["F and F"], "bonds_to_the_centre": [{"donor": "F", "B3LYP-D4_lengths_Å": [1.787, 1.828, 1.856], "ωB97M-V_bond_orders": [0.58, 0.51, 0.49]}, {"donor": "OH", "B3LYP-D4_lengths_Å": [1.793, 1.793], "ωB97M-V_bond_orders": [0.74, 0.74]}], "ωB97M-V_charges_e": {"Ge": 1.85, "F, on average": -0.63, "OH, on average": -0.48}, "most_positive_proton": {"on": "O", "ωB97M-V_charge_e": 0.408, "B3LYP-D4_bond_length_Å": 0.971}, "ωB97M-V_levels_eV": {"highest filled": -11.486, "lowest empty": 0.697}, "ωB97M-V_dipole_D": 4.01, "ωB97M-V_SMD_solvation_energy_kJ_per_mol": -253.1, "CCSD_T1_diagnostic": 0.0134, "B3LYP-D4_zero_point_energy_kJ_per_mol": 89.1, "symmetry_number": 2, "searched": {"relaxations by the learned potential": 352, "constitutions ranked by DFT": 7, "forms that DFT began to relax": 11}, "other_forms": [{"form": "[GeF₃(OH)₂(H₂O)]⁻", "spin": "singlet", "shape": "octahedral", "donors": {"F": 3, "OH": 2, "H₂O": 1}, "free_energy_above_it_with_no_outer_waters_kJ_per_mol": {"ωB97M-V": 24.1, "PBE0-D3(BJ)": 29.9, "r²SCAN-D4": 21.6, "LC-ωPBE-D3(BJ)": 30.9}}], "B3LYP-D4_harmonic_wavenumbers_cm⁻¹": "130 135 270 274 286 298 306 368 385 462 554 605 656 687 946 969 3782 3784", "B3LYP-D4_atoms_Å": "Ge 0.000 0.000 0.000; F 1.669 0.712 0.390; F -1.611 -0.762 -0.408; F 0.819 -1.446 -0.657; O -0.444 -0.019 1.737; O -0.352 1.336 -1.143; H 0.287 0.346 2.262; H 0.398 1.951 -1.164", "forms_compared_with_outer_waters": {"about": "Each is from its own search, and as DFT left it. Their free energies are by ωB97M-V and the learned potential's vibrations, and are unsure by about 10 kJ/mol. ", "forms": [{"form": "[GeF₃(OH)₂]⁻", "spin": "singlet", "shape": "trigonal bipyramidal", "donors": {"F": 3, "OH": 2}, "free_energy_kJ_per_mol": 0}, {"form": "[GeF₃(OH)₂(H₂O)]⁻", "spin": "singlet", "shape": "octahedral", "donors": {"F": 3, "OH": 2, "H₂O": 1}, "free_energy_kJ_per_mol": 3}]}, "its_clusters_with_outer_waters": [{"hydrogen_bonds_given_to_the_outer_waters": 2, "hydrogen_bonds_taken_from_them": 5, "ωB97M-V_charge_on_them_e": -0.11, "B3LYP-D4_bonds_to_the_centre_Å": {"F": [1.779, 1.861, 1.869], "OH": [1.774, 1.781]}, "ωB97M-V_chemical_potential_less_that_with_no_outer_waters_kJ_per_mol": 8.7}], "the_first_cluster's_B3LYP-D4_atoms_Å": "Ge 0.000 0.000 0.000; F 1.797 0.217 -0.434; F -1.814 -0.289 0.344; F -0.062 -1.373 -1.129; O 0.345 -0.369 1.707; O -0.432 1.598 -0.638; H 1.307 -0.476 1.926; H 0.338 2.201 -0.808; O 2.922 -0.623 2.593; H 2.887 -0.496 3.553; H 3.282 0.222 2.232; O -2.760 1.683 2.134; H -1.880 1.902 2.524; H -2.548 0.998 1.470; O -0.202 1.986 3.147; H 0.023 1.127 2.726; H 0.388 2.631 2.697; O 1.628 3.621 1.767; H 2.353 2.950 1.650; H 2.030 4.359 2.250; O 3.409 1.671 1.198; H 4.205 2.035 0.734; H 2.880 1.223 0.504; O 5.479 2.746 -0.226; H 5.878 3.509 0.218; H 4.924 3.129 -0.953; O -2.487 3.202 -1.522; H -3.008 3.447 -0.720; H -1.836 2.538 -1.198; O -0.673 5.193 -1.932; H -1.390 4.510 -1.836; H -0.618 5.371 -2.883; O 1.356 3.611 -0.985; H 1.434 3.797 -0.020; H 0.685 4.248 -1.336; O 3.797 3.623 -2.185; H 2.899 3.662 -1.766; H 3.967 4.522 -2.504; O -3.864 3.782 0.813; H -3.457 3.046 1.343; H -3.524 4.597 1.211; O -2.557 -2.214 2.180; H -2.272 -1.539 1.532; H -1.980 -2.067 2.944"}], "run_times": ["a search by a learned potential (OrbMol-v2, with a cheap continuum), with single points by B3LYP-D4 in C-PCM water in PySCF, 4 runs (2 to 9 atoms): 18 to 65 s each on 8 vCPUs (AMD EPYC).", "relaxation of the likeliest forms by B3LYP-D4 in C-PCM water, in PySCF, 4 runs (2 to 9 atoms): 16 to 126 s each on 4 vCPUs (AMD EPYC).", "a search by a learned potential (OrbMol-v2, with a cheap continuum), with single points and forces by B3LYP-D4 in C-PCM water in PySCF, 2 runs (11 to 12 atoms): 87 to 105 s each on 8 vCPUs (AMD EPYC, Intel Xeon).", "vibrations by B3LYP-D4 in C-PCM water, in PySCF, 5 runs (2 to 11 atoms): 5 to 252 s each on 4 vCPUs (AMD EPYC).", "def2-TZVPD single points in PySCF, in four functionals in SMD water, and in ωB97M-V also in C-PCM and a vacuum, 10 runs (2 to 11 atoms): 9 to 182 s each on 4 vCPUs (AMD EPYC, Intel Xeon).", "a search for forms with more bound waters by a learned potential (OrbMol-v2, with a cheap continuum), with single points by B3LYP-D4 in C-PCM water in PySCF, 2 runs (11 to 12 atoms): 34 to 42 s each on 8 vCPUs (AMD EPYC).", "a search of outer waters by a learned potential (OrbMol-v2, with a cheap continuum), 6 runs (38 to 47 atoms): 374 to 969 s each on 32 vCPUs (AMD EPYC, Intel Xeon).", "relaxation with outer waters by B3LYP-D4 in C-PCM water, in PySCF, 6 runs (38 to 47 atoms): 313 to 1,026 s each on 16 vCPUs (AMD EPYC, Intel Xeon).", "vibrations with outer waters by B3LYP-D4 in C-PCM water, in PySCF, 5 runs (38 to 45 atoms): 856 to 2,212 s each on 32 vCPUs (AMD EPYC).", "def2-TZVPD single points in PySCF, in three functionals in SMD water, 3 runs (44 to 47 atoms): 620 to 777 s each on 16 vCPUs (AMD EPYC, Intel Xeon).", "def2-TZVPD single points in PySCF, in three functionals in SMD water, 3 runs (38 atoms): 551 to 857 s each on 8 vCPUs (AMD EPYC, Intel Xeon).", "relaxation of the likeliest forms by B3LYP-D4 in C-PCM water, in PySCF (11 atoms): 195 s on 8 vCPUs (Intel Xeon)."]}